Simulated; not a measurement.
{"formula": "Hf6Ni16Ge7", "space_group": "Fm-3m", "property": "relaxed structure and formation energy", "method": {"name": "r²SCAN", "program": "dft", "known_error": "On alloys and other crystals with few anions or none in our tests, it missed measured formation enthalpies by 0.05 eV per atom and volumes by 1.5% on average. Its competing phases and elements may have used any of our builds. Put on one zero, their energies agreed within 0.13 meV per atom in nine of ten, but about one magnetic run in fifty ended in another state."}, "notes": ["A learned potential took the relaxation's first steps, and DFT finished it. No distortion of lower symmetry was looked for, except any that an order of spins or orbitals brings, so the crystal may be unstable against one.", "The values with spin–orbit coupling rest on a further run, with no atom moved. All the others leave it out.", "The hull is built from a list of measured and predicted phases of these elements, in the same method. Most of those were relaxed by a learned potential and then loosely by DFT, which in a few left the potential's cell as it was.", "In our tests the cohesive energies of 22 transition metals missed by 0.4 eV per atom on average, and a compound carries its elements' errors in proportion.", "The states at the Fermi level are averaged over about 0.1 eV.", "A label such as Ni1 counts that element's sites, in the structure's order.", "The formation energy is relative to hcp Hf, ferromagnetic fcc Ni and diamond Ge.", "Our list of phases has no other structure of this formula, so none was compared."], "structure": {"cell": {"a": 11.504}, "sites": [["Hf", "24e", 0.2948, 0, 0], ["Ni", "32f", 0.1185, 0.1185, 0.1185], ["Ni", "32f", 0.3316, 0.3316, 0.3316], ["Ge", "4a", 0, 0, 0], ["Ge", "24d", 0, 0.25, 0.25]], "relaxed_in": "r²SCAN", "before_relaxation": {"source": "a calculated one from the Materials Project", "space_group": "Fm-3m", "cell": {"a": 11.493}, "sites": [["Hf", "24e", 0.295, 0, 0], ["Ni", "32f", 0.1185, 0.1185, 0.1185], ["Ni", "32f", 0.3322, 0.3322, 0.3322], ["Ge", "4a", 0, 0, 0], ["Ge", "24d", 0, 0.25, 0.25]]}}, "values": {"formation_energy_eV_per_atom": -0.592, "energy_above_hull_meV_per_atom": 0, "cohesive_energy_eV_per_atom": 5.41, "band_gap_eV": 0.0, "states_at_fermi_level_per_eV_per_atom": 0.52, "unenhanced_sommerfeld_coefficient_mJ_per_K2_per_mol_of_atoms": 1.23, "density_g_per_cm3": 10.99, "volume_Å3_per_atom": 13.12, "magnetic_order": "none", "formation_energy_with_spin_orbit_eV_per_atom": -0.593, "band_gap_with_spin_orbit_eV": 0.0, "states_at_fermi_level_with_spin_orbit_per_eV_per_atom": 0.52, "dimensions_of_bonding": 3, "is_polar": false, "nearest_neighbours_Å": {"Ni–Ge": 2.35, "Hf–Ni": 2.77}, "neighbours": {"Hf": "8 Ni (4 at 2.77 and 4 at 2.80 Å), 4 Ge at 2.92 Å and 4 Hf at 3.34 Å", "Ni1": "4 Ge (1 at 2.36 and 3 at 2.54 Å), 6 Ni (3 at 2.58 and 3 at 2.73 Å) and 3 Hf at 2.80 Å", "Ni2": "3 Ge at 2.35 Å, 6 Ni (3 at 2.58 and 3 at 2.66 Å) and 3 Hf at 2.77 Å [icosahedron]", "Ge1": "8 Ni at 2.36 Å [cube]", "Ge2": "8 Ni (4 at 2.35 and 4 at 2.54 Å) and 4 Hf at 2.92 Å [icosahedron]"}, "lowest_mixture_of_other_formulas": [{"formula": "HfNiGe", "space_group": "F-43m", "share_of_atoms": 0.476, "formation_energy_eV_per_atom": -0.802, "structure_is_by_analogy": true}, {"formula": "Ni3Ge", "space_group": "Pm-3m", "share_of_atoms": 0.331, "formation_energy_eV_per_atom": -0.244, "structure_is_from": "the Materials Project"}, {"formula": "HfNi3", "space_group": "R-3m", "share_of_atoms": 0.193, "formation_energy_eV_per_atom": -0.498, "structure_is_from": "the Materials Project"}], "energy_above_that_mixture_meV_per_atom": -33}, "notes_on_the_results": {"notes": ["The relaxed crystal is itself among the listed phases, one from the Materials Project, and the Materials Project or the COD lists a sample in its space group.", "No lower state came from starting with parallel spins."]}, "run_times": {"relaxation_and_ground_state": ["The learned potential PET-OMat, first guess at the structure, which DFT may not use (29 atoms): 11 s on 4 vCPUs (AMD EPYC).", "r²SCAN single point, 3 runs (29 atoms): from 24 s (5×5×5 k-mesh, light settings) to 49 s (6×6×6 k-mesh) on 4 vCPUs (AMD EPYC), summing to 98 s.", "r²SCAN single point, 2 runs (29 atoms, 5×5×5 k-mesh, spin-polarised, light settings): 14 to 18 s each on 16 vCPUs (AMD EPYC).", "r²SCAN relaxation (29 atoms, 5×5×5 k-mesh, 6 steps): 17 s on 16 vCPUs (AMD EPYC).", "r²SCAN single point with band energies (29 atoms, 5×5×5 k-mesh, bands at 29 k-points): 21 s on 16 vCPUs (AMD EPYC).", "r²SCAN single point with density of states (29 atoms, 4×4×4 k-mesh, 8×8×8 k-mesh for the density of states): 19 s on 16 vCPUs (AMD EPYC).", "r²SCAN+SOC single point with density of states (29 atoms, 4×4×4 k-mesh, 8×8×8 k-mesh for the density of states): 65 s on 16 vCPUs (AMD EPYC).", "Together these used 48 vCPU-minutes."]}}